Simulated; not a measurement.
{"formula": "Cd3SeS2", "space_group": "Fdd2", "property": "point defect", "of": {"defect": "S vacancy", "site": ["S", "8a", 0, 0, 0.1292]}, "method": {"name": "DD-RSH-CAM supercell at one k-point, with the atoms held where r²SCAN+rVV10 left them after a search in PBEsol, and corrected for its size", "program": "VASP 6.6.1, with our DFT code for the band gap and the permittivities, and pydefect 0.10.1 for the correction", "known_error": "Seven anion vacancies' levels were 0.2 eV from measured ones on average."}, "notes": ["The remaining notes are on the crystal's structure and ground state.", "The gap in r²SCAN+rVV10 is typically 20 to 30% too narrow, by our tests."], "caution": "Some of these results are doubtful; see the notes after them.", "structure": {"cell": {"a": 8.391, "b": 25.18, "c": 11.857}, "sites": [["Cd", "16b", 0.0003, 0.2462, 0], ["Cd", "16b", 0.007, 0.0815, 0.5045], ["Cd", "16b", 0.0073, 0.4174, 0.5066], ["Se", "16b", 0.0007, 0.3317, 0.1283], ["S", "8a", 0, 0, 0.1292], ["S", "8a", 0, 0, 0.6293], ["S", "16b", 0.0004, 0.1656, 0.1284]], "relaxed_in": "r²SCAN+rVV10", "starting_structure": "a calculated one from the Alexandria database"}, "values": {"host_band_gap_eV": 2.43, "stable_charges": [2, 0], "further_charges_may_be_stable": true, "transition_levels": [{"charges": "+2/0", "above_valence_band_eV": 1.59, "below_conduction_band_eV": 0.84}]}, "ground_state": {"method": "r²SCAN+rVV10", "program": "our DFT code", "energy_above_hull_meV_per_atom": 5, "magnetic_order": "none"}, "notes_on_the_results": {"notes": ["Charges from +2 to 0 were calculated, in a supercell of 72 atoms whose images lie 11.9 Å apart. There, at one mean-value k-point, away from Γ, VASP relaxed nine defect structures with PBEsol, and then, with r²SCAN+rVV10, the best at each charge that the defect held. A relaxation stops, often at its first step in the second functional, once it is predicted to gain under 4 meV more in the first or 8 meV in the second, and that gain is counted. One that runs out of steps may have up to 50 meV left. The size correction (after Kumagai and Oba) uses a static permittivity of 9.3. Of three sites it is on the one that is lowest at a charge of +2, by 0.01 and 0.02 eV in PBEsol. Its other charges were started only there, and on another site its levels may differ.", "VASP then ran DD-RSH-CAM on three of the defect's structures and on the perfect cell, with the atoms held. Those are the states that were stable in r²SCAN or might become so, and the hybrid hasn't tested any other charge. The valence-band top is the perfect cell's highest level, moved by r²SCAN's step from its k-point to the true top, and the gap of 2.4 eV is DD-RSH-CAM's by our DFT code. DD-RSH-CAM's share of exact exchange falls from 100% at short range to 17% at long range, which is the inverse of the crystal's electronic permittivity, and is half way between at 0.4 Å.", "As the Fermi level rises through the gap, the defect's charge goes from +2 to 0. (+2/0) lies 1.59 eV above the valence-band top and 0.84 eV below the conduction-band bottom. It takes more than one electron at once (negative U), and there the charge +1 lies 0.51 eV higher. No negative state was found to be stable in the gap.", "Counting from the valence-band top, the study from r²SCAN+rVV10's energies, in HSE06's gap of 1.9 eV, has (+2/0) at 0.98 eV. That puts (+2/0) 0.91 eV below HSE06's conduction-band bottom.", "At a charge of +2, its 4 nearest Cd (at first 2.54 Å away) move about 0.65 Å outwards. At a charge of 0, its 4 nearest Cd (at first 2.54 Å away) move by up to 0.5 Å outwards and 0.6 Å inwards.", "No run was made at a negative charge, since the search stops where PBEsol shows no level of the defect's own for more electrons, so such a state isn't ruled out."]}, "run_times": {"this_property": ["Our DFT code, r²SCAN DFPT permittivity and Born charges with their ground state (24 atoms, 48 k-points, 160-point k-mesh for the density and further k-points of its own for the field's response): 4.7 min on 16 vCPUs (AMD EPYC).", "Our DFT code, RPA@r²SCAN dielectric matrix at one q-point with its ground state (24 atoms, 2 k-points, 2,613 empty bands, 100 eV screening cutoff): 3.7 min on 16 vCPUs (AMD EPYC).", "Our DFT code, DD-RSH-CAM single point (24 atoms, 32 k-points): 7.3 min on 32 vCPUs (AMD EPYC).", "Our DFT code, r²SCAN single point (24 atoms, 25 k-points): 76 s on 4 vCPUs (AMD EPYC).", "Our DFT code, r²SCAN single point (24 atoms, 75 k-points): 25 s on 16 vCPUs (AMD EPYC).", "Our DFT code, r²SCAN single point with band energies (24 atoms, 25 k-points, bands at 33 k-points): 31 s on 16 vCPUs (AMD EPYC).", "Our DFT code, r²SCAN single point with band energies (24 atoms, 25 k-points, bands at 4 k-points): 43 s on 4 vCPUs (AMD EPYC).", "Our DFT code, HSE06 single point (24 atoms, 32 k-points): 5.1 min on 32 vCPUs (AMD EPYC).", "Our DFT code, r²SCAN single point with band energies (24 atoms, 32 k-points, bands at 4 k-points): 32 s on 4 vCPUs (AMD EPYC).", "Our DFT code, r²SCAN DFPT Γ-point phonons, permittivity and Born charges with their ground state (24 atoms, 48 k-points, 160-point k-mesh for the density and further k-points of its own for the field's response): 8.0 min on 16 vCPUs (AMD EPYC).", "pydefect, finite-size charge corrections, 11 runs: 2 to 3 s each on 4 vCPUs, summing to 28 s.", "Its runs, timed or not, include those on the perfect crystal, and the semilocal search for the defect's structures."]}}